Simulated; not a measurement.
{"material": "amorphous Ti₀.₈Si₀.₂O₂ on monolayer MoS₂", "family": "amorphous insulators on monolayer channels", "design": {"channel": "MoS2", "host": "Ti", "guest": "Si", "share": 0.2, "nitrogen": 0}, "what": "one cell of amorphous Ti₀.₈Si₀.₂O₂", "formula": "Ti28O70Si7", "method": "Quenched from the melt with the learned potential PET-MAD, which also gave the vibrations, and relaxed with its cell in r²SCAN (our DFT code). The gap with vibrations is from one snapshot, so its difference from the gap at rest is noisy. A gap is at Γ. It passes over one filled level for every 20 anions, and up to as many empty ones that are spread over fewer than ten atoms. Our DFT code is version 0.2.0, and VASP is version 6.6.1, in our patched build r10. PET-MAD gives forces in two ways, as the gradient of its energy and by a quicker direct prediction, which needn't agree with it. This cell was quenched with the gradient, and the glasses in the method's own check against measurements with the direct forces. The optical permittivity is from r²SCAN in VASP.", "check_against_measurements": {"summary": "This method failed its check, against 20 barriers for holes by photoemission on MoS₂ and WS₂ of one or more layers. A change of insulator was 1.31 eV off (root mean square), where 0.5 was allowed and predicting no change gives 1.28. The values were 1.0 eV off, and the worst, one each of TiO₂ and ZnO, 2.5 eV. Three changes of channel on silica were 0.95 eV off, against 0.57. Six conduction edges by internal photoemission were from 0.4 eV too low to 1.4 eV too high. These figures are from before hydrogen was tethered to the anions in the melt. The channel's gap, which the barrier for electrons subtracts, is unchecked, as are the density, the permittivity and the bonds.", "properties": {}}, "caveats": ["By our own rule, a cell is partly crystallised if its cations' strongest Bragg peak is over half a perfect crystal's. Glassy ones have 0.15 to 0.4 of it, and some lie between.", "The hybrid's gaps of these glasses can miss those of real films by about 2 eV either way. Silica's is 9.9 eV against a measured 8.9 (Afanas'ev and Stesmans, 2000)."], "quench_ps": 13.8, "partly_crystallised": false, "density_g_cm3": 2.816, "optical_permittivity_zz": 3.623, "gap_ev": {"r2scan": 3.588, "hse06": 4.795, "dielectric_dependent_pbe0": 5.82, "dielectric_dependent_pbe0_with_vibrations": 5.485}, "cations": {"Si": {"anions_around": 4.0, "median_bond_angstrom": 1.627}, "Ti": {"anions_around": 4.893, "median_bond_angstrom": 1.875}}, "largest_force_left_ev_angstrom": 0.038, "structure_from_learned_potential": {"lattice_angstrom": [[11.637, 0.0, 0.0], [0.0, 11.637, 0.0], [0.0, 0.0, 11.637]], "sites_fractional": [["O", 0.1849, 0.9931, 0.6105], ["Ti", 0.2965, 0.8911, 0.6782], ["Ti", 0.2237, 0.572, 0.2763], ["O", 0.4733, 0.9573, 0.9533], ["Si", 0.0824, 0.9848, 0.7034], ["O", 0.4255, 0.9692, 0.6752], ["O", 0.1064, 0.2386, 0.5533], ["Si", 0.9511, 0.4594, 0.2565], ["O", 0.9749, 0.5172, 0.8696], ["O", 0.3994, 0.3669, 0.7653], ["Ti", 0.5039, 0.4796, 0.3021], ["O", 0.7958, 0.6951, 0.8265], ["O", 0.3725, 0.5662, 0.2466], ["Ti", 0.8269, 0.8756, 0.2803], ["O", 0.5752, 0.251, 0.6083], ["O", 0.6744, 0.8275, 0.2416], ["O", 0.9897, 0.3797, 0.151], ["O", 0.346, 0.1295, 0.2114], ["O", 0.1612, 0.4065, 0.003], ["Ti", 0.8593, 0.8344, 0.7624], ["O", 0.4735, 0.6222, 0.8677], ["O", 0.0218, 0.582, 0.2457], ["Ti", 0.4916, 0.577, 0.0226], ["O", 0.4257, 0.4329, 0.0008], ["O", 0.646, 0.5791, 0.9733], ["O", 0.7861, 0.5618, 0.5127], ["O", 0.7815, 0.1609, 0.7058], ["Ti", 0.7221, 0.2497, 0.9931], ["O", 0.3391, 0.1665, 0.5987], ["O", 0.9581, 0.3986, 0.3826], ["O", 0.0196, 0.0936, 0.7617], ["Ti", 0.7104, 0.12, 0.2604], ["Ti", 0.1589, 0.7811, 0.8996], ["Ti", 0.6245, 0.5872, 0.5347], ["O", 0.4436, 0.7245, 0.0476], ["O", 0.615, 0.7381, 0.5387], ["O", 0.6571, 0.1023, 0.9497], ["O", 0.4703, 0.3338, 0.264], ["Ti", 0.3381, 0.6331, 0.5256], ["O", 0.332, 0.559, 0.6595], ["Ti", 0.737, 0.5232, 0.1054], ["O", 0.6999, 0.1797, 0.3974], ["O", 0.2881, 0.3707, 0.5565], ["O", 0.2567, 0.207, 0.3925], ["O", 0.3167, 0.7801, 0.5688], ["O", 0.633, 0.4551, 0.4058], ["Ti", 0.5357, 0.8984, 0.2722], ["Si", 0.3029, 0.4251, 0.6844], ["O", 0.6126, 0.0459, 0.5906], ["O", 0.8607, 0.2062, 0.937], ["Ti", 0.87, 0.1089, 0.8163], ["Ti", 0.7068, 0.1909, 0.5656], ["O", 0.0366, 0.1758, 0.3385], ["O", 0.6775, 0.2262, 0.1517], ["Ti", 0.2448, 0.8677, 0.1772], ["Ti", 0.1825, 0.1407, 0.2697], ["O", 0.5885, 0.794, 0.8204], ["Ti", 0.6261, 0.6428, 0.8194], ["O", 0.0534, 0.6866, 0.0321], ["O", 0.1541, 0.2221, 0.1385], ["Ti", 0.6315, 0.8973, 0.5303], ["Ti", 0.4667, 0.3207, 0.8996], ["O", 0.8345, 0.9554, 0.8479], ["O", 0.1805, 0.415, 0.7511], ["O", 0.9034, 0.0956, 0.513], ["Ti", 0.7913, 0.4372, 0.4288], ["Ti", 0.9203, 0.649, 0.9268], ["O", 0.5836, 0.5332, 0.176], ["O", 0.8215, 0.3114, 0.5238], ["Si", 0.2456, 0.2408, 0.5251], ["O", 0.7741, 0.8679, 0.6293], ["O", 0.3923, 0.8631, 0.2202], ["Ti", 0.4726, 0.1934, 0.1854], ["Si", 0.1265, 0.3559, 0.1267], ["O", 0.4703, 0.5775, 0.4543], ["Si", 0.5214, 0.0843, 0.9342], ["Ti", 0.1293, 0.4903, 0.8756], ["Ti", 0.4764, 0.1252, 0.6561], ["O", 0.4636, 0.1885, 0.0195], ["O", 0.6173, 0.5587, 0.6864], ["O", 0.165, 0.7283, 0.2195], ["O", 0.1714, 0.9841, 0.2434], ["Ti", 0.4545, 0.8013, 0.9073], ["O", 0.8134, 0.4884, 0.2588], ["O", 0.5621, 0.0557, 0.2356], ["Ti", 0.8827, 0.9409, 0.5203], ["O", 0.7406, 0.9373, 0.4257], ["O", 0.9335, 0.7942, 0.1943], ["O", 0.1945, 0.63, 0.8708], ["O", 0.1903, 0.4269, 0.2297], ["Si", 0.0306, 0.7017, 0.1685], ["O", 0.9373, 0.8644, 0.4033], ["O", 0.2131, 0.8577, 0.0255], ["O", 0.6175, 0.3274, 0.8961], ["O", 0.4756, 0.1494, 0.8162], ["O", 0.7742, 0.3966, 0.0409], ["O", 0.1565, 0.909, 0.7957], ["O", 0.8272, 0.0191, 0.2256], ["Ti", 0.9777, 0.2321, 0.4658], ["O", 0.3247, 0.8028, 0.821], ["O", 0.2224, 0.5903, 0.4281], ["O", 0.8452, 0.6261, 0.0624], ["O", 0.9793, 0.9005, 0.654], ["O", 0.5143, 0.902, 0.4211], ["O", 0.9954, 0.7732, 0.8473]]}, "structure_after_r2scan": {"lattice_angstrom": [[11.646, 0.122, -0.028], [0.122, 11.597, 0.063], [-0.028, 0.063, 11.6]], "sites_fractional": [["O", 0.1831, 0.9926, 0.6076], ["Ti", 0.2971, 0.8915, 0.6769], ["Ti", 0.2222, 0.5698, 0.2786], ["O", 0.4759, 0.9563, 0.9584], ["Si", 0.0807, 0.9841, 0.7005], ["O", 0.4267, 0.9669, 0.6745], ["O", 0.1039, 0.2387, 0.5562], ["Si", 0.9516, 0.4613, 0.2583], ["O", 0.9771, 0.5166, 0.869], ["O", 0.3995, 0.364, 0.7627], ["Ti", 0.5039, 0.4809, 0.3018], ["O", 0.7977, 0.6952, 0.8242], ["O", 0.3707, 0.5665, 0.248], ["Ti", 0.8262, 0.8755, 0.2776], ["O", 0.5687, 0.2524, 0.606], ["O", 0.6746, 0.8274, 0.2416], ["O", 0.9901, 0.383, 0.1518], ["O", 0.3446, 0.132, 0.2125], ["O", 0.1648, 0.4077, 0.0063], ["Ti", 0.8604, 0.8346, 0.7615], ["O", 0.4762, 0.6209, 0.8631], ["O", 0.0221, 0.5832, 0.2482], ["Ti", 0.4925, 0.5756, 0.0181], ["O", 0.4268, 0.4318, 0.0], ["O", 0.6483, 0.5823, 0.9723], ["O", 0.7862, 0.5634, 0.5135], ["O", 0.7776, 0.1625, 0.7067], ["Ti", 0.7236, 0.2491, 0.994], ["O", 0.3347, 0.1667, 0.6075], ["O", 0.9592, 0.3989, 0.3845], ["O", 0.0175, 0.0939, 0.7578], ["Ti", 0.7108, 0.1211, 0.2611], ["Ti", 0.1576, 0.7794, 0.9002], ["Ti", 0.6245, 0.5888, 0.534], ["O", 0.4397, 0.7218, 0.0452], ["O", 0.6144, 0.7405, 0.5392], ["O", 0.6594, 0.1003, 0.9582], ["O", 0.4701, 0.3353, 0.2658], ["Ti", 0.3378, 0.6338, 0.5246], ["O", 0.3305, 0.5581, 0.6588], ["Ti", 0.737, 0.5237, 0.105], ["O", 0.6986, 0.1817, 0.3982], ["O", 0.2845, 0.3705, 0.5547], ["O", 0.256, 0.2008, 0.3967], ["O", 0.3172, 0.7814, 0.5668], ["O", 0.6344, 0.4552, 0.4062], ["Ti", 0.536, 0.9012, 0.2699], ["Si", 0.301, 0.4241, 0.6825], ["O", 0.6118, 0.0476, 0.5901], ["O", 0.8619, 0.2045, 0.9376], ["Ti", 0.8699, 0.1088, 0.8159], ["Ti", 0.7025, 0.1938, 0.5654], ["O", 0.0364, 0.1764, 0.34], ["O", 0.6799, 0.2297, 0.1534], ["Ti", 0.2455, 0.8662, 0.1771], ["Ti", 0.1807, 0.1385, 0.2723], ["O", 0.5884, 0.7957, 0.8172], ["Ti", 0.6281, 0.6441, 0.8171], ["O", 0.0558, 0.682, 0.0323], ["O", 0.1509, 0.22, 0.1393], ["Ti", 0.6319, 0.8994, 0.5287], ["Ti", 0.4677, 0.3201, 0.8987], ["O", 0.8346, 0.9554, 0.847], ["O", 0.1804, 0.4147, 0.7515], ["O", 0.9041, 0.0935, 0.5127], ["Ti", 0.7919, 0.4389, 0.4296], ["Ti", 0.921, 0.6477, 0.9274], ["O", 0.5828, 0.5319, 0.1739], ["O", 0.8201, 0.3107, 0.5242], ["Si", 0.2426, 0.2397, 0.5278], ["O", 0.7747, 0.8685, 0.6271], ["O", 0.3942, 0.8627, 0.2173], ["Ti", 0.4695, 0.1957, 0.1865], ["Si", 0.1268, 0.356, 0.1291], ["O", 0.4713, 0.5794, 0.4541], ["Si", 0.5245, 0.0827, 0.9385], ["Ti", 0.1315, 0.491, 0.8766], ["Ti", 0.4759, 0.1239, 0.6575], ["O", 0.463, 0.1884, 0.0197], ["O", 0.6186, 0.5574, 0.6853], ["O", 0.1656, 0.7273, 0.2197], ["O", 0.1716, 0.9817, 0.2456], ["Ti", 0.4556, 0.8022, 0.9062], ["O", 0.8138, 0.4918, 0.2597], ["O", 0.5623, 0.0595, 0.2346], ["Ti", 0.8824, 0.939, 0.5176], ["O", 0.7398, 0.9403, 0.423], ["O", 0.9346, 0.7971, 0.1891], ["O", 0.1986, 0.6294, 0.8706], ["O", 0.1908, 0.4233, 0.2338], ["Si", 0.0321, 0.702, 0.1681], ["O", 0.9358, 0.8594, 0.401], ["O", 0.2101, 0.8578, 0.0257], ["O", 0.6186, 0.3266, 0.8951], ["O", 0.4823, 0.1462, 0.8169], ["O", 0.775, 0.3962, 0.0418], ["O", 0.1556, 0.908, 0.7941], ["O", 0.8288, 0.0206, 0.2244], ["Ti", 0.976, 0.2315, 0.4676], ["O", 0.3256, 0.8036, 0.8212], ["O", 0.2206, 0.5907, 0.43], ["O", 0.847, 0.625, 0.0632], ["O", 0.9799, 0.8986, 0.6524], ["O", 0.5139, 0.9063, 0.4188], ["O", 0.9955, 0.7734, 0.8486]]}, "run_times": ["r²SCAN and HSE06 on the channel in our DFT code, 2 runs (3 to 12 atoms): 8 to 30 s each on 16 vCPUs (AMD EPYC, Intel Xeon).", "melt and quench of the film with PET-MAD, 16 runs (132 atoms): 990 to 1,675 s each on 4 vCPUs (AMD EPYC, Intel Xeon).", "relaxation of the sheet on the film with PET-MAD and D3, 16 runs (168 atoms): 290 to 605 s each on 4 vCPUs (AMD EPYC, Intel Xeon).", "r²SCAN+rVV10 relaxation of the stack in our DFT code, 16 runs (168 atoms): 79 to 251 s each on 16 vCPUs (AMD EPYC, Intel Xeon).", "melt, quench and vibrations of the glass with PET-MAD, on its energy's gradient, 6 runs (105 atoms): 3,309 to 5,382 s each on 4 vCPUs (AMD EPYC, Intel Xeon).", "r²SCAN relaxation of the glass in our DFT code, 6 runs (105 atoms): 160 to 700 s each on 16 vCPUs (AMD EPYC).", "levels of the glass in our DFT code, once with HSE06 and twice with dielectric-dependent PBE0, 6 runs (105 atoms): 289 to 649 s each on 16 vCPUs (AMD EPYC, Intel Xeon)."]}